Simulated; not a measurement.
{"formula": "C12H14ClNO2S", "space_group": "P-1", "property": "orbital make-up of the electronic states", "method": {"name": "r²SCAN+rVV10, with Löwdin's projections of the states", "program": "our DFT code", "known_error": "In our tests on 61 crystals, our DFT code and VASP agreed within 0.05 eV on a centre and 1 point on a share nine times in ten, but another choice of orbitals often changes a share by 10 to 60% of itself, and typically moves a centre by 0.1 eV, or by 0.3 for an early metal's d and 0.7 for a metal's p."}, "notes": ["Our DFT code projects the states on free atoms' orbitals, made orthogonal by Löwdin's method, and our own script averages over energy, so counts and shares are approximate.", "A shell's centre is the mean energy of the middle 80% of its filled states, over all its element's atoms, and its marks are the means around their 10% and 90% points. Its count includes its share of the bonds, so a formally empty shell has one too.", "Energies are from the valence-band top, and states are counted down to −12 eV. A shell may have gaps between its marks, so its centre is a mean and needn't be a level. Weight in a distant band can pull a mark far out, and the centre too.", "The shares of the highest filled and the lowest empty state are means over any states that are degenerate with them. Those within 0.3 eV can differ, since a flatter band nearby can outweigh that state.", "The rest of the states lies in shells that aren't named, such as most elements' outer s, or in no orbital, as between the atoms.", "The remaining notes are on the crystal's structure and ground state.", "In a crystal of molecules, the gap in r²SCAN+rVV10 was typically 35 to 45% narrower than by G₀W₀ in our tests."], "caution": "Some of these results are doubtful; see the notes after them.", "values": {"filled_shells": {"C 2p": {"electrons_per_atom": 2.8, "centre_eV": -4.69, "lower_mark_eV": -8.9, "upper_mark_eV": -1.3}, "H 1s": {"electrons_per_atom": 0.7, "centre_eV": -5.09, "lower_mark_eV": -9.9, "upper_mark_eV": -2.6}, "O 2p": {"electrons_per_atom": 4.5, "centre_eV": -3.7, "lower_mark_eV": -8.1, "upper_mark_eV": -0.3}, "N 2p": {"electrons_per_atom": 3.8, "centre_eV": -3.2, "lower_mark_eV": -10.1, "upper_mark_eV": -0.2}, "S 3p": {"electrons_per_atom": 3.9, "centre_eV": -2.34, "lower_mark_eV": -6.9, "upper_mark_eV": -0.2}, "Cl 3p": {"electrons_per_atom": 5.1, "centre_eV": -3.07, "lower_mark_eV": -6.4, "upper_mark_eV": -1.3}}, "shares_within_0.3_eV_of_the_valence_band_top_percent": {"O 2p": 32, "C 2p": 22, "S 3p": 19, "N 2p": 17, "Cl 3p": 5, "H 1s": 1, "the rest": 3}, "shares_within_0.3_eV_of_the_conduction_band_bottom_percent": {"C 2p": 69, "O 2p": 19, "S 3p": 5, "Cl 3p": 2, "H 1s": 1, "the rest": 4}, "shares_of_the_highest_filled_state_percent": {"O 2p": 36, "S 3p": 20, "N 2p": 19, "C 2p": 18, "Cl 3p": 2, "H 1s": 1, "the rest": 3}, "shares_of_the_lowest_empty_state_percent": {"C 2p": 66, "O 2p": 21, "S 3p": 6, "Cl 3p": 1, "H 1s": 1, "the rest": 5}}, "structure": {"cell": {"a": 7.757, "b": 9.328, "c": 9.834, "alpha": 69.26, "beta": 75.26, "gamma": 69.88}, "sites": [["C", "2i", 0.0428, 0.0876, 0.1965], ["C", "2i", 0.0476, 0.2019, 0.3805], ["C", "2i", 0.1261, 0.641, 0.176], ["C", "2i", 0.138, 0.7946, 0.5649], ["C", "2i", 0.1434, 0.9037, 0.7488], ["C", "2i", 0.1373, 0.1416, 0.2614], ["C", "2i", 0.1447, 0.3449, 0.642], ["C", "2i", 0.1524, 0.2635, 0.4436], ["C", "2i", 0.2028, 0.5599, 0.0569], ["C", "2i", 0.2356, 0.8462, 0.6298], ["C", "2i", 0.3993, 0.4072, 0.7505], ["C", "2i", 0.4493, 0.2566, 0.877], ["H", "2i", 0.1102, 0.0415, 0.1036], ["H", "2i", 0.1076, 0.6049, 0.9767], ["H", "2i", 0.11, 0.7695, 0.1351], ["H", "2i", 0.2061, 0.7492, 0.4718], ["H", "2i", 0.2083, 0.588, 0.2655], ["H", "2i", 0.2262, 0.4312, 0.1043], ["H", "2i", 0.2823, 0.1372, 0.2214], ["H", "2i", 0.2755, 0.4954, 0.7822], ["H", "2i", 0.3347, 0.5838, -0.0011], ["H", "2i", 0.3334, 0.2042, 0.923], ["H", "2i", 0.381, 0.8397, 0.5907], ["H", "2i", 0.4303, 0.8324, 0.1593], ["H", "2i", 0.4831, 0.2836, 0.9648], ["H", "2i", 0.4886, 0.5355, 0.2935], ["O", "2i", 0.0584, 0.3806, 0.7653], ["O", "2i", 0.3062, 0.2814, 0.3804], ["N", "2i", 0.0622, 0.2992, 0.5723], ["S", "2i", 0.3691, 0.3677, 0.5907], ["Cl", "2i", 0.2658, 0.9645, 0.8336]], "relaxed_in": "r²SCAN+rVV10", "starting_structure": "a measured one from the Crystallography Open Database"}, "ground_state": {"method": "r²SCAN+rVV10", "program": "our DFT code", "energy_above_hull_meV_per_atom": 219, "magnetic_order": "none"}, "notes_on_the_results": {"notes": ["What a shell has below the lowest energy that is counted, as in the 2s bands of N, O and F, is left out, so its count can be short. That limit may run through a band here, so the marks and centres of N 2p may depend on it."]}, "run_times": {"this_property": ["Our DFT code, r²SCAN+rVV10 single point with density of states (62 atoms, 36 k-points, 336-point k-mesh for the density of states): 2.4 min on 16 vCPUs (Intel Xeon)."]}}